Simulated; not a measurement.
{"formula": "Ti2Nb3Ru", "space_group": "P6_3/mmc", "property": "electric field gradients and quadrupole couplings", "method": {"name": "r²SCAN", "program": "dft", "known_error": "In our tests on 74 crystals, 83 quadrupole couplings of various elements lay typically 10% from the measured ones, and within 25% four times in five, though small ones can be far off."}, "caution": "Some of these results are doubtful; see the notes after them.", "structure": {"cell": {"a": 5.465, "c": 8.244}, "sites": [["Ti", "4f", "1/3", "2/3", 0.0616], ["Nb", "6h", 0.8307, 0.6614, 0.25], ["Ru", "2a", 0, 0, 0]], "relaxed_in": "r²SCAN", "starting_structure": "a guess, made by putting other elements into a known structure and scaling its cell"}, "values": {"sites": null}, "ground_state": {"method": "r²SCAN", "program": "dft", "energy_above_hull_meV_per_atom": 225, "magnetic_order": "none"}, "notes_on_the_results": {"notes": ["The gradients are for atoms at rest. Vzz is the tensor's principal value of largest size, in 10²¹ V/m², and η its asymmetry. C_Q is the size of eQVzz/h, for ⁹³Nb, which has spin 9/2 and Q = −320 mb (Stone, IAEA, INDC(NDS)-0833, 2021). None is given as a value, since a gradient at Nb didn't settle.", "The gradient at Nb didn't settle, since its Vzz of about +1.35 changes by 0.56 on a coarser mesh of k-points.", "Vzz at other sites: Ti −2.36, Ru +8.22.", "At another element's site that isn't called unsure, a coarser mesh of k-points may change the gradient by up to a quarter, or by 0.04 × 10²¹ V/m² where it is small."]}, "run_times": {"this_property": ["r²SCAN single point with electric field gradients (12 atoms, 1,152 k-points): 13 s on 16 vCPUs (AMD EPYC).", "r²SCAN single point with electric field gradients (12 atoms, 486 k-points): 14 s on 4 vCPUs (AMD EPYC).", "Together these used 4.4 vCPU-minutes."]}}